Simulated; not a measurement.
{"material": "amorphous Si₀.₆Al₀.₄O₁.₈ on Si", "family": "amorphous insulators on silicon, germanium and other cubic channels", "design": {"channel": "Si", "host": "Si", "guest": "Al", "share": 0.4, "nitrogen": 0}, "what": "one periodic stack of amorphous Si₀.₆Al₀.₄O₁.₈ and Si(001), with two interfaces", "formula": "Al18O97Si115", "method": "A stack is periodic, with two abrupt interfaces on Si(001), and has no native oxide, interlayer, hydrogen or fixed charge. The insulator has just enough extra anions to take the electrons of the faces' cut bonds. The insulator was melted and quenched between the faces by the learned potential PET-MAD, with every mass set to 25 u, under restraints that keep the channel whole, its back bonds free of anions, the anions apart and the film unpolarised. Then r²SCAN relaxed it for up to about eight steps at one k-point, with the channel's inner planes held, and lined up the two sides by the potentials at their atoms. The insulator's edges are medians over 6 cells of the glass alone, which PET-MAD quenched and r²SCAN relaxed. They are from PBE0 with 1/ε∞ of exact exchange, in one snapshot of PET-MAD's zero-point and 300 K vibrations. The channel's edges are HSE06's at r²SCAN's lattice, with the valence edge raised as spin–orbit coupling raises r²SCAN's. The code is our DFT code, but for the channel's lattice and spin–orbit shift and the glass's ε∞, which are VASP's.", "check_against_measurements": {"summary": "This method failed its check, against internal photoemission from one group on 12 channels and photoemission from seven groups on silicon. Between channels, a change in the insulator's conduction edge over the channel's valence edge was 0.68 eV off (root mean square), where 0.5 was allowed and predicting no change gives 0.70. A change of insulator was 0.69 eV off for electrons, against 0.64, and 0.87 for holes, against 0.92. Without silica, both were about twice as far off as predicting no change. Against internal photoemission, the conduction edges of insulators other than silica lay 0.5 eV too low on silicon, on average, and 0.5 eV too high on germanium. Barriers for holes were 0.7 eV too high on average, and Al₂O₃'s and HfO₂'s on silicon 0.9 to 2.3 eV too high. Nine of the alloy channels weren't compared, SiGe among them. The channel's gap, which the barrier for electrons subtracts, is unchecked, as are the density, the permittivity and the bonds.", "properties": {}}, "caveats": ["The potential feels no long-range field, and it sets where the ions near the interface end up, and so the interface's dipole. Melting eight pairs again in r²SCAN moved their mean barriers by up to 0.7 eV, and the standard errors leave that out.", "A stack has a gap if r²SCAN gives it over 0.3 eV at its one k-point. The others are averaged in, and the mean is unsound if they are the majority.", "By our own rule, a cell is partly crystallised if its cations' strongest Bragg peak is over half a perfect crystal's. Glassy ones have 0.15 to 0.4 of it, and some lie between.", "The hybrid's gaps of these glasses can miss those of real films by about 2 eV either way. Silica's is 9.9 eV against a measured 8.9 (Afanas'ev and Stesmans, 2000)."], "against_photoemission": "This very pair wasn't compared. In the check's Si₀.₆Hf₀.₄O₂ on Si, the insulator's conduction edge over the channel's valence edge is 0.28 eV above one group's measured value, and the barrier for holes is 1.22 eV above one group's measured value. In the check's SiO₂ on Si, the insulator's conduction edge over the channel's valence edge is 0.11 eV below the median of 3 series of measurements (whose values span 0.2 eV), and the barrier for holes is 1.13 eV above the median of 5 series of measurements (whose values span 0.5 eV). This design may miss by another amount.", "this_stack": {"electron_barrier_ev": 3.33, "hole_barrier_ev": 4.262, "r2scan_gap_at_one_k_point_ev": 0.403}, "mean_of_all_stacks": {"electron_barrier_ev": 2.548, "hole_barrier_ev": 5.043, "percent_with_a_gap": 90.0}, "partly_crystallised": false, "strongest_bragg_peak_of_the_cations": 0.217, "mean_atom_of_the_channel_faces": {"bonds_to_insulator_anions": 1.938, "bonds_to_insulator_cations": 0.0, "bonds_along_the_face": 0.0, "share_with_under_four_bonds": 0.062}, "largest_force_left_ev_angstrom": 0.028, "quench_ps": 13.8, "structure_from_learned_potential": {"lattice_angstrom": [[10.88, 0.0, 0.0], [0.0, 10.88, 0.0], [0.0, 0.0, 32.055]], "sites_fractional": [["Si", 0.0499, 0.0379, 0.4304], ["Si", 0.2516, 0.247, 0.4186], ["Si", 0.0085, 0.5049, 0.4255], ["Si", 0.2118, 0.719, 0.4257], ["Si", 0.524, 0.004, 0.4211], ["Si", 0.7377, 0.2064, 0.4233], ["Si", 0.5426, 0.5191, 0.4298], ["Si", 0.7331, 0.7436, 0.423], ["Si", 0.1223, 0.3747, 0.3803], ["Si", 0.386, 0.1249, 0.3807], ["Si", 0.1267, 0.8772, 0.3849], ["Si", 0.3769, 0.618, 0.3885], ["Si", 0.6303, 0.3661, 0.3853], ["Si", 0.8888, 0.114, 0.3829], ["Si", 0.6241, 0.8677, 0.3769], ["Si", 0.8738, 0.6245, 0.384], ["Si", 0.9979, 0.2491, 0.339], ["Si", 0.2533, 0.9978, 0.3405], ["Si", 0.9984, 0.7532, 0.3412], ["Si", 0.2534, 0.5005, 0.3408], ["Si", 0.5036, 0.2543, 0.3391], ["Si", 0.7545, 0.9983, 0.3391], ["Si", 0.491, 0.7428, 0.3398], ["Si", 0.7511, 0.4975, 0.341], ["Si", 0.125, 0.125, 0.297], ["Si", 0.375, 0.375, 0.297], ["Si", 0.125, 0.625, 0.297], ["Si", 0.375, 0.875, 0.297], ["Si", 0.625, 0.125, 0.297], ["Si", 0.875, 0.375, 0.297], ["Si", 0.625, 0.625, 0.297], ["Si", 0.875, 0.875, 0.297], ["Si", 0.0, 0.0, 0.2546], ["Si", 0.25, 0.25, 0.2546], ["Si", 0.0, 0.5, 0.2546], ["Si", 0.25, 0.75, 0.2546], ["Si", 0.5, 0.0, 0.2546], ["Si", 0.75, 0.25, 0.2546], ["Si", 0.5, 0.5, 0.2546], ["Si", 0.75, 0.75, 0.2546], ["Si", 0.125, 0.375, 0.2121], ["Si", 0.375, 0.125, 0.2121], ["Si", 0.125, 0.875, 0.2121], ["Si", 0.375, 0.625, 0.2121], ["Si", 0.625, 0.375, 0.2121], ["Si", 0.875, 0.125, 0.2121], ["Si", 0.625, 0.875, 0.2121], ["Si", 0.875, 0.625, 0.2121], ["Si", 0.0, 0.25, 0.1697], ["Si", 0.25, 0.0, 0.1697], ["Si", 0.0, 0.75, 0.1697], ["Si", 0.25, 0.5, 0.1697], ["Si", 0.5, 0.25, 0.1697], ["Si", 0.75, 0.0, 0.1697], ["Si", 0.5, 0.75, 0.1697], ["Si", 0.75, 0.5, 0.1697], ["Si", 0.125, 0.125, 0.1273], ["Si", 0.375, 0.375, 0.1273], ["Si", 0.125, 0.625, 0.1273], ["Si", 0.375, 0.875, 0.1273], ["Si", 0.625, 0.125, 0.1273], ["Si", 0.875, 0.375, 0.1273], ["Si", 0.625, 0.625, 0.1273], ["Si", 0.875, 0.875, 0.1273], ["Si", 0.9993, 0.0058, 0.0833], ["Si", 0.2487, 0.2493, 0.085], ["Si", 0.0051, 0.497, 0.0859], ["Si", 0.2435, 0.7545, 0.085], ["Si", 0.5013, 0.9958, 0.0844], ["Si", 0.7424, 0.2614, 0.0848], ["Si", 0.5016, 0.5038, 0.0848], ["Si", 0.7438, 0.7523, 0.0855], ["Si", 0.1311, 0.3809, 0.0419], ["Si", 0.373, 0.1202, 0.0438], ["Si", 0.1304, 0.8828, 0.0394], ["Si", 0.3712, 0.6288, 0.0457], ["Si", 0.6279, 0.3898, 0.038], ["Si", 0.8661, 0.1389, 0.0443], ["Si", 0.6198, 0.8686, 0.0395], ["Si", 0.8866, 0.6342, 0.0479], ["Si", 0.0003, 0.2583, 0.003], ["Si", 0.279, 0.979, 0.9954], ["Si", 0.9761, 0.7789, 0.0032], ["Si", 0.2822, 0.485, 0.0007], ["Si", 0.4782, 0.2648, 0.0048], ["Si", 0.7652, 0.989, 0.004], ["Si", 0.4701, 0.7569, 0.9982], ["Si", 0.7526, 0.5465, 0.0025], ["O", 0.1476, 0.9466, 0.8035], ["Al", 0.9973, 0.616, 0.653], ["O", 0.8759, 0.5995, 0.8913], ["O", 0.4311, 0.0364, 0.5329], ["Si", 0.4133, 0.5755, 0.927], ["O", 0.1936, 0.8391, 0.6054], ["Si", 0.8872, 0.9536, 0.8878], ["Si", 0.2345, 0.697, 0.6], ["Si", 0.7351, 0.5926, 0.6582], ["O", 0.1883, 0.0902, 0.5463], ["O", 0.0881, 0.5041, 0.757], ["O", 0.5641, 0.1477, 0.8241], ["O", 0.7999, 0.2599, 0.4642], ["O", 0.2388, 0.7731, 0.4705], ["Al", 0.5144, 0.4721, 0.7956], ["O", 0.0184, 0.1711, 0.8064], ["Al", 0.8924, 0.3634, 0.6895], ["O", 0.0036, 0.0006, 0.9164], ["O", 0.7178, 0.0417, 0.9606], ["Al", 0.1798, 0.4543, 0.6638], ["O", 0.0151, 0.4623, 0.6741], ["O", 0.1568, 0.1448, 0.439], ["O", 0.1147, 0.2208, 0.9119], ["O", 0.3567, 0.1706, 0.6055], ["Si", 0.3818, 0.401, 0.4923], ["O", 0.0661, 0.4588, 0.8926], ["Si", 0.1035, 0.0917, 0.9373], ["Si", 0.0157, 0.3338, 0.9138], ["Si", 0.6802, 0.7811, 0.5489], ["O", 0.5341, 0.5489, 0.7199], ["O", 0.8424, 0.5799, 0.7582], ["Si", 0.8231, 0.0025, 0.737], ["Al", 0.5023, 0.1877, 0.6901], ["O", 0.3766, 0.6588, 0.6126], ["Si", 0.9536, 0.4847, 0.7728], ["Al", 0.6885, 0.517, 0.7328], ["O", 0.6512, 0.2554, 0.8993], ["O", 0.9757, 0.3521, 0.9632], ["O", 0.7367, 0.677, 0.7004], ["O", 0.1099, 0.6112, 0.4344], ["O", 0.8894, 0.2905, 0.8929], ["O", 0.8544, 0.6189, 0.6301], ["O", 0.2061, 0.304, 0.6528], ["Al", 0.8593, 0.735, 0.7338], ["O", 0.7731, 0.4138, 0.5235], ["O", 0.9707, 0.0203, 0.747], ["Si", 0.5195, 0.3427, 0.886], ["O", 0.9333, 0.9107, 0.8431], ["O", 0.9549, 0.4442, 0.468], ["O", 0.2863, 0.5452, 0.9539], ["Si", 0.8784, 0.3445, 0.4972], ["O", 0.3433, 0.0459, 0.8359], ["Al", 0.038, 0.1072, 0.5219], ["Al", 0.1403, 0.9851, 0.5902], ["O", 0.0, 0.7265, 0.6944], ["O", 0.3821, 0.6413, 0.884], ["Si", 0.2672, 0.018, 0.7215], ["O", 0.7941, 0.0651, 0.6085], ["O", 0.3715, 0.366, 0.9967], ["Al", 0.6252, 0.2144, 0.779], ["O", 0.8231, 0.834, 0.9114], ["O", 0.1991, 0.654, 0.5544], ["O", 0.0041, 0.0168, 0.4773], ["Al", 0.2427, 0.5491, 0.7609], ["O", 0.5303, 0.1624, 0.741], ["O", 0.0107, 0.7781, 0.7653], ["O", 0.5315, 0.5286, 0.5615], ["O", 0.38, 0.8715, 0.9857], ["O", 0.6414, 0.3938, 0.7685], ["O", 0.3812, 0.434, 0.7638], ["Si", 0.9937, 0.558, 0.8623], ["O", 0.8582, 0.2282, 0.6669], ["O", 0.4913, 0.4469, 0.9215], ["O", 0.0616, 0.1321, 0.9844], ["O", 0.8731, 0.8858, 0.9974], ["O", 0.9906, 0.0024, 0.5656], ["O", 0.6385, 0.6324, 0.4397], ["Al", 0.647, 0.5122, 0.5238], ["O", 0.7932, 0.0713, 0.8815], ["O", 0.3368, 0.3293, 0.4497], ["O", 0.7548, 0.6265, 0.9594], ["O", 0.5314, 0.4534, 0.479], ["Al", 0.6052, 0.1075, 0.9302], ["O", 0.651, 0.0804, 0.4451], ["O", 0.3378, 0.1001, 0.6843], ["Si", 0.373, 0.6613, 0.8329], ["O", 0.1689, 0.9102, 0.708], ["O", 0.1509, 0.6043, 0.6333], ["O", 0.5834, 0.7611, 0.586], ["Al", 0.7309, 0.9732, 0.4839], ["O", 0.2274, 0.7013, 0.7401], ["Si", 0.4239, 0.4504, 0.7136], ["Si", 0.7775, 0.2185, 0.8718], ["Al", 0.3423, 0.1575, 0.5514], ["Al", 0.2901, 0.6808, 0.5115], ["O", 0.5191, 0.1933, 0.9645], ["Si", 0.3078, 0.9356, 0.8052], ["Si", 0.4628, 0.1091, 0.8574], ["O", 0.1468, 0.0755, 0.6344], ["O", 0.0567, 0.6841, 0.8481], ["Si", 0.7632, 0.1188, 0.6546], ["O", 0.9756, 0.2555, 0.5203], ["O", 0.6207, 0.1519, 0.6568], ["O", 0.7743, 0.2614, 0.8242], ["O", 0.5004, 0.6271, 0.8101], ["O", 0.5225, 0.0257, 0.894], ["O", 0.9068, 0.3522, 0.7494], ["O", 0.618, 0.8907, 0.5167], ["Si", 0.2568, 0.17, 0.6417], ["O", 0.759, 0.4585, 0.6851], ["O", 0.9455, 0.4752, 0.8231], ["Si", 0.0783, 0.0687, 0.7772], ["O", 0.708, 0.6607, 0.5228], ["O", 0.7821, 0.8451, 0.4563], ["O", 0.494, 0.6689, 0.9575], ["O", 0.7884, 0.8683, 0.7528], ["O", 0.5449, 0.406, 0.8433], ["O", 0.1884, 0.1193, 0.7483], ["O", 0.3368, 0.8074, 0.8265], ["O", 0.4081, 0.784, 0.5254], ["Si", 0.8398, 0.994, 0.568], ["Si", 0.5176, 0.6301, 0.5978], ["O", 0.8003, 0.8501, 0.5673], ["O", 0.4595, 0.934, 0.4597], ["Si", 0.114, 0.7798, 0.7259], ["O", 0.7718, 0.1282, 0.7616], ["O", 0.286, 0.5041, 0.701], ["O", 0.2308, 0.0212, 0.9487], ["O", 0.3535, 0.9539, 0.7573], ["O", 0.7973, 0.0542, 0.5242], ["O", 0.2646, 0.5789, 0.8145], ["Al", 0.882, 0.2276, 0.7858], ["Si", 0.4631, 0.9114, 0.5105], ["O", 0.4532, 0.338, 0.684], ["Si", 0.8581, 0.6972, 0.9282], ["O", 0.4171, 0.2359, 0.8823], ["O", 0.318, 0.5312, 0.4945], ["O", 0.604, 0.583, 0.6365], ["Al", 0.0363, 0.8156, 0.8183], ["O", 0.7951, 0.0094, 0.6881], ["O", 0.9823, 0.7109, 0.9575], ["O", 0.3756, 0.3007, 0.5281]]}, "structure_after_r2scan": {"lattice_angstrom": [[10.88, 0.0, 0.0], [0.0, 10.88, 0.0], [0.0, 0.0, 32.055]], "sites_fractional": [["Si", 0.0476, 0.0371, 0.4293], ["Si", 0.2509, 0.2453, 0.4171], ["Si", 0.0085, 0.5032, 0.4235], ["Si", 0.2123, 0.7163, 0.425], ["Si", 0.5237, 0.0027, 0.4196], ["Si", 0.7366, 0.2063, 0.4224], ["Si", 0.5427, 0.5186, 0.4285], ["Si", 0.7327, 0.7431, 0.4216], ["Si", 0.1222, 0.3732, 0.3792], ["Si", 0.3859, 0.1236, 0.38], ["Si", 0.1267, 0.8758, 0.3851], ["Si", 0.3767, 0.6166, 0.3884], ["Si", 0.6291, 0.365, 0.3846], ["Si", 0.8877, 0.1139, 0.3825], ["Si", 0.6235, 0.8668, 0.3757], ["Si", 0.8741, 0.6242, 0.3834], ["Si", 0.9973, 0.2481, 0.3384], ["Si", 0.2522, 0.9967, 0.3402], ["Si", 0.9987, 0.753, 0.3407], ["Si", 0.2533, 0.5003, 0.3403], ["Si", 0.5028, 0.2531, 0.3385], ["Si", 0.7541, 0.9983, 0.3386], ["Si", 0.49, 0.7412, 0.3393], ["Si", 0.751, 0.4974, 0.3406], ["Si", 0.125, 0.125, 0.297], ["Si", 0.375, 0.375, 0.297], ["Si", 0.125, 0.625, 0.297], ["Si", 0.375, 0.875, 0.297], ["Si", 0.625, 0.125, 0.297], ["Si", 0.875, 0.375, 0.297], ["Si", 0.625, 0.625, 0.297], ["Si", 0.875, 0.875, 0.297], ["Si", 0.0, 0.0, 0.2546], ["Si", 0.25, 0.25, 0.2546], ["Si", 0.0, 0.5, 0.2546], ["Si", 0.25, 0.75, 0.2546], ["Si", 0.5, 0.0, 0.2546], ["Si", 0.75, 0.25, 0.2546], ["Si", 0.5, 0.5, 0.2546], ["Si", 0.75, 0.75, 0.2546], ["Si", 0.125, 0.375, 0.2121], ["Si", 0.375, 0.125, 0.2121], ["Si", 0.125, 0.875, 0.2121], ["Si", 0.375, 0.625, 0.2121], ["Si", 0.625, 0.375, 0.2121], ["Si", 0.875, 0.125, 0.2121], ["Si", 0.625, 0.875, 0.2121], ["Si", 0.875, 0.625, 0.2121], ["Si", 0.0, 0.25, 0.1697], ["Si", 0.25, 0.0, 0.1697], ["Si", 0.0, 0.75, 0.1697], ["Si", 0.25, 0.5, 0.1697], ["Si", 0.5, 0.25, 0.1697], ["Si", 0.75, 0.0, 0.1697], ["Si", 0.5, 0.75, 0.1697], ["Si", 0.75, 0.5, 0.1697], ["Si", 0.125, 0.125, 0.1273], ["Si", 0.375, 0.375, 0.1273], ["Si", 0.125, 0.625, 0.1273], ["Si", 0.375, 0.875, 0.1273], ["Si", 0.625, 0.125, 0.1273], ["Si", 0.875, 0.375, 0.1273], ["Si", 0.625, 0.625, 0.1273], ["Si", 0.875, 0.875, 0.1273], ["Si", 0.9986, 0.0063, 0.0832], ["Si", 0.2476, 0.2502, 0.0844], ["Si", 0.0044, 0.497, 0.0856], ["Si", 0.2431, 0.7548, 0.0848], ["Si", 0.5005, 0.9963, 0.0841], ["Si", 0.7419, 0.2619, 0.085], ["Si", 0.5001, 0.5057, 0.0848], ["Si", 0.7428, 0.7534, 0.0854], ["Si", 0.1283, 0.3807, 0.0403], ["Si", 0.3723, 0.1207, 0.0432], ["Si", 0.1301, 0.8838, 0.0387], ["Si", 0.3693, 0.6289, 0.045], ["Si", 0.6258, 0.3904, 0.0376], ["Si", 0.8629, 0.1377, 0.0443], ["Si", 0.6191, 0.8689, 0.0389], ["Si", 0.8871, 0.6364, 0.0477], ["Si", 0.9957, 0.2557, 0.0025], ["Si", 0.2789, 0.9795, 0.9947], ["Si", 0.9747, 0.7806, 0.0023], ["Si", 0.2816, 0.4846, 0.9998], ["Si", 0.4768, 0.2664, 0.0043], ["Si", 0.7644, 0.9889, 0.0032], ["Si", 0.4684, 0.7583, 0.9979], ["Si", 0.7514, 0.5495, 0.0025], ["O", 0.1465, 0.9461, 0.8026], ["Al", 0.9972, 0.6158, 0.6524], ["O", 0.8716, 0.6008, 0.8906], ["O", 0.4265, 0.0315, 0.5316], ["Si", 0.4131, 0.5779, 0.9266], ["O", 0.1915, 0.838, 0.6044], ["Si", 0.8856, 0.9527, 0.8867], ["Si", 0.2337, 0.6958, 0.5995], ["Si", 0.7358, 0.5926, 0.6575], ["O", 0.1856, 0.0887, 0.5458], ["O", 0.0893, 0.5005, 0.7574], ["O", 0.5613, 0.1396, 0.8245], ["O", 0.7973, 0.2564, 0.464], ["O", 0.2366, 0.7703, 0.4702], ["Al", 0.5141, 0.4731, 0.7953], ["O", 0.0142, 0.1706, 0.8057], ["Al", 0.8916, 0.3638, 0.6892], ["O", 0.0037, 0.9996, 0.9145], ["O", 0.7175, 0.0423, 0.9597], ["Al", 0.1788, 0.4537, 0.6633], ["O", 0.0145, 0.4623, 0.6736], ["O", 0.155, 0.144, 0.4371], ["O", 0.11, 0.2208, 0.9113], ["O", 0.3552, 0.1682, 0.6045], ["Si", 0.3811, 0.3984, 0.4911], ["O", 0.061, 0.4584, 0.8927], ["Si", 0.1008, 0.0911, 0.9366], ["Si", 0.0096, 0.3324, 0.9131], ["Si", 0.6788, 0.781, 0.5481], ["O", 0.535, 0.5508, 0.7178], ["O", 0.8449, 0.5799, 0.7566], ["Si", 0.8227, 0.0014, 0.7362], ["Al", 0.5015, 0.1918, 0.6914], ["O", 0.3762, 0.6579, 0.6119], ["Si", 0.9535, 0.484, 0.7725], ["Al", 0.6881, 0.5191, 0.7322], ["O", 0.6488, 0.2544, 0.8981], ["O", 0.9645, 0.3468, 0.9622], ["O", 0.7381, 0.6781, 0.6992], ["O", 0.1111, 0.6073, 0.4333], ["O", 0.8866, 0.2923, 0.8892], ["O", 0.8547, 0.6181, 0.6291], ["O", 0.2057, 0.304, 0.6517], ["Al", 0.8607, 0.7351, 0.7329], ["O", 0.7725, 0.4147, 0.5219], ["O", 0.9703, 0.0196, 0.7462], ["Si", 0.5164, 0.3417, 0.8857], ["O", 0.9313, 0.9095, 0.8418], ["O", 0.952, 0.4406, 0.4652], ["O", 0.2858, 0.5471, 0.9529], ["Si", 0.877, 0.3434, 0.4959], ["O", 0.3384, 0.0461, 0.8367], ["Al", 0.0353, 0.1062, 0.5215], ["Al", 0.138, 0.9847, 0.5898], ["O", 0.0014, 0.7275, 0.6934], ["O", 0.3827, 0.645, 0.8836], ["Si", 0.2658, 0.0205, 0.7215], ["O", 0.7888, 0.0675, 0.6077], ["O", 0.3688, 0.3648, 0.9939], ["Al", 0.6242, 0.2156, 0.7815], ["O", 0.8204, 0.8342, 0.9102], ["O", 0.1993, 0.6524, 0.5539], ["O", 0.0029, 0.0165, 0.4765], ["Al", 0.2429, 0.5499, 0.7607], ["O", 0.527, 0.1741, 0.7426], ["O", 0.0107, 0.778, 0.7645], ["O", 0.5305, 0.5282, 0.5606], ["O", 0.3797, 0.8725, 0.9837], ["O", 0.6425, 0.3998, 0.7684], ["O", 0.3819, 0.4379, 0.7626], ["Si", 0.9893, 0.5573, 0.8623], ["O", 0.8568, 0.2296, 0.6658], ["O", 0.491, 0.4496, 0.9199], ["O", 0.0551, 0.1297, 0.9831], ["O", 0.8735, 0.8882, 0.9948], ["O", 0.9875, 0.0035, 0.5656], ["O", 0.6379, 0.6322, 0.4385], ["Al", 0.6463, 0.5123, 0.523], ["O", 0.7919, 0.0706, 0.8799], ["O", 0.3351, 0.3284, 0.4483], ["O", 0.7528, 0.6273, 0.9591], ["O", 0.5302, 0.453, 0.4776], ["Al", 0.6028, 0.1075, 0.9304], ["O", 0.6502, 0.0796, 0.4433], ["O", 0.3368, 0.1026, 0.6844], ["Si", 0.3746, 0.6629, 0.8327], ["O", 0.17, 0.9109, 0.7075], ["O", 0.1503, 0.6028, 0.6325], ["O", 0.5814, 0.7607, 0.585], ["Al", 0.7309, 0.9726, 0.4831], ["O", 0.2271, 0.7008, 0.7394], ["Si", 0.4239, 0.4535, 0.7124], ["Si", 0.7738, 0.2168, 0.8704], ["Al", 0.3404, 0.1543, 0.5505], ["Al", 0.2898, 0.6776, 0.5108], ["O", 0.5195, 0.198, 0.9635], ["Si", 0.3066, 0.9373, 0.8051], ["Si", 0.4594, 0.1068, 0.8583], ["O", 0.1466, 0.0746, 0.634], ["O", 0.0544, 0.6816, 0.847], ["Si", 0.7625, 0.1189, 0.6546], ["O", 0.9748, 0.2553, 0.5191], ["O", 0.6199, 0.15, 0.6588], ["O", 0.7665, 0.2575, 0.8222], ["O", 0.5021, 0.6272, 0.8101], ["O", 0.5183, 0.0243, 0.8951], ["O", 0.9058, 0.3519, 0.7487], ["O", 0.6175, 0.8901, 0.5156], ["Si", 0.2565, 0.1694, 0.6412], ["O", 0.7589, 0.4591, 0.6845], ["O", 0.9407, 0.4749, 0.8226], ["Si", 0.0762, 0.0683, 0.777], ["O", 0.7071, 0.6608, 0.522], ["O", 0.7803, 0.8453, 0.4549], ["O", 0.4941, 0.6704, 0.9571], ["O", 0.7876, 0.8671, 0.7516], ["O", 0.5392, 0.3985, 0.8416], ["O", 0.1845, 0.1211, 0.7476], ["O", 0.3395, 0.8086, 0.8251], ["O", 0.411, 0.7783, 0.5233], ["Si", 0.8366, 0.995, 0.5678], ["Si", 0.5171, 0.6294, 0.5971], ["O", 0.798, 0.8508, 0.5669], ["O", 0.4602, 0.9317, 0.4582], ["Si", 0.1144, 0.7805, 0.7254], ["O", 0.7696, 0.127, 0.76], ["O", 0.2854, 0.5056, 0.6999], ["O", 0.2296, 0.0233, 0.9481], ["O", 0.3528, 0.9587, 0.7574], ["O", 0.7955, 0.0539, 0.5236], ["O", 0.2665, 0.5806, 0.8141], ["Al", 0.8789, 0.2263, 0.7845], ["Si", 0.4625, 0.9078, 0.5091], ["O", 0.453, 0.3408, 0.6827], ["Si", 0.8559, 0.6984, 0.9278], ["O", 0.414, 0.2348, 0.8823], ["O", 0.3155, 0.5276, 0.4938], ["O", 0.6054, 0.5824, 0.6352], ["Al", 0.0347, 0.814, 0.8178], ["O", 0.7994, 0.0081, 0.6868], ["O", 0.9809, 0.712, 0.9564], ["O", 0.3766, 0.2956, 0.5262]]}, "definitions": "The barrier for holes is the channel's valence edge less the insulator's, and that for electrons is the insulator's conduction edge less the channel's. By our own rule, the glass's valence edge passes over one filled level for every 20 anions, which in oxides usually puts it 0.2 to 0.7 eV under the highest, and with nitrogen can put it further. Its conduction edge passes over up to as many empty levels that are spread over fewer than ten atoms.", "run_times": ["r²SCAN and HSE06 on the channel's crystal in our DFT code (8 atoms): 26 s on 16 vCPUs (Intel Xeon).", "melt, quench and vibrations of the glass with PET-MAD, 6 runs (112 atoms): 2,626 to 3,510 s each on 4 vCPUs (AMD EPYC).", "r²SCAN relaxation of the glass in our DFT code, 6 runs (112 atoms): 91 to 248 s each on 16 vCPUs (AMD EPYC, Intel Xeon).", "levels of the glass in our DFT code, once with HSE06 and twice with dielectric-dependent PBE0, 6 runs (112 atoms): 170 to 353 s each on 16 vCPUs (AMD EPYC, Intel Xeon).", "melt and quench of the insulator on the channel with PET-MAD, 10 runs (230 atoms): 615 to 1,638 s each on 16 vCPUs (AMD EPYC, Intel Xeon).", "r²SCAN relaxation of the stack in our DFT code, 10 runs (230 atoms): 95 to 227 s each on 16 vCPUs (AMD EPYC, Intel Xeon)."]}